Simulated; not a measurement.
{"formula": "SrPbSn2Se4", "space_group": "P2/m", "property": "a calculation that gave no result", "of": {"calculation": "an absorption spectrum with spin–orbit coupling", "settings": {"gap": "HSE06", "wavelength": 589, "thickness": 500}}, "method": {"name": "an absorption spectrum with spin–orbit coupling, for the crystal as relaxed in r²SCAN+rVV10", "program": "dft"}, "notes": ["The remaining notes are on the crystal's structure and ground state.", "The ground state's two gaps alone don't show whether spin–orbit coupling has inverted the bands.", "Without spin–orbit coupling, the gap in r²SCAN+rVV10 of a compound of Pb, Bi or Po can be far wider than the real one, as it is in PbTe and Bi₂Te₃.", "With spin–orbit coupling a gap in r²SCAN+rVV10 is usually too narrow, unless the bands are inverted, so it needn't be nearer the real one than the gap without."], "structure": {"cell": {"a": 7.471, "b": 4.313, "c": 7.496, "beta": 109.38}, "sites": [["Sr", "1a", 0, 0, 0], ["Pb", "1e", 0.5, 0.5, 0], ["Sn", "1f", 0, 0.5, 0.5], ["Sn", "1g", 0.5, 0, 0.5], ["Se", "2m", 0.2467, 0, 0.7425], ["Se", "2n", 0.251, 0.5, 0.2571]], "relaxed_in": "r²SCAN+rVV10", "starting_structure": "a calculated one from the Alexandria database"}, "ground_state": {"method": "r²SCAN+rVV10", "program": "dft", "energy_above_hull_meV_per_atom": 53, "magnetic_order": "none"}, "notes_on_the_results": {"notes": ["With spin–orbit coupling r²SCAN's bands have no gap, against 0.41 eV without it, and a metal's spectrum with the coupling hasn't been set up here."]}, "run_times": {"this_calculation": ["r²SCAN single point, 2 runs (8 atoms): 7 s (48 k-points) and 16 s (168 k-points) on 4 vCPUs (Intel Xeon).", "r²SCAN single point with band energies (8 atoms, 120 k-points, bands at 180 k-points): 10 s on 16 vCPUs (Intel Xeon).", "r²SCAN single point with band energies (8 atoms, 120 k-points, bands at 21 k-points): 17 s on 4 vCPUs (Intel Xeon).", "r²SCAN+SOC single point with band energies (8 atoms, 80 k-points, with a search for the band edges over many further k-points): 19 s on 16 vCPUs (Intel Xeon).", "Together these used 10 vCPU-minutes."]}}